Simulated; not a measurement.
{"material": "ZrO2 with Ti on 6.25% of the cation sites, as a (111) film at -3% biaxial strain", "series": ["Fluorite oxides with 2 Ti on cation sites, in a cell of 32 formula units, as a (111) film at -3% strain: the host changes", "ZrO2 with 2 X on cation sites, in a cell of 32 formula units, as a (111) film at -3% strain: the element X changes", "ZrO2 with 2 Ti on cation sites, in a cell of 32 formula units, as a (111) film: the strain changes"], "method": "Plane-wave PAW DFT in our DFT code, with static nuclei, in a neutral periodic cell of 32 formula units, Zr30Ti2O64. Structures were searched with the learned potential PET-MAD, which also proposed the steps, and relaxed on r²SCAN+rVV10's forces at the k-point (¼, ¼, ¼). Values in r²SCAN, PBEsol and LDA are each relaxed again in that functional, on its own lattice, and HSE06's are single points on the r²SCAN+rVV10 structures. Energies, gaps and charges are taken on four k-points that include Γ, after a search for lower electronic states, which also tries spin in the main method, and in the others if the gap is narrow. A gap is between the last filled and the first empty level there, a defect's included. The smooth cutoff is centred at 570 eV, or 510 eV in HSE06. The film is a bulk cell with no surfaces, whose plane is held at this strain from the same composition's stress-free polar phase (positive is tensile). It can stretch and shear out of that plane. The polar phase's long axis is a, its polar and spacer layers alternate along b, and its polar axis is c. Space groups are those of the pure oxides. The starting state was tested for a plateau by relaxing its atoms further, towards 0.001 eV/Å, and then its cell if they moved, and any fall of over 0.5 meV per formula unit was kept. The reversed states and any minimum on a route weren't tested so. The cations are in one fixed quasi-random arrangement. Coordinations are Hoppe's effective ones, with their weighted bond lengths. The dopants' and vacancies' sites aren't searched again in the reversed state, so it can differ in energy. Uniform reversal is a climbing elastic band on which the rows of anions along c are held in step, as is the ions' net shift along a and b. The atoms are otherwise free. A barrier is its top over the starting state. That top wasn't tested for a second unstable direction, so a lower way may lie beside it. The polarisation is half the charge that a reversal moves along c, by Berry phases. Those phases, and the images' and the reversed state's energies, are at (¼, ¼, ¼). The steepest slope is the field along c at which the band's own path would run downhill throughout. Nothing is relaxed in a field, so it only estimates the intrinsic coercive field. Real films switch by nuclei and moving walls, at lower fields. The free path holds no atoms, and its barrier depends on the cell's size. It was searched with PET-MAD, on which its way between the saddles rests. The other methods have only the saddle that is highest in the main one.", "known_errors": ["The checks against measurements give mean differences, for r²SCAN+rVV10 unless another method is named. Our marks were set beforehand. A value's is in brackets, and changes between compositions or stresses have to be within 50% of their size, with 80% going the right way.", "The polarisation by the tetragonal route, against spontaneous ones inferred from Y-doped HfO2 films: 12% off on 3 values (mark 20%). This met our marks.", "That polarisation, against √3 times the remanent one of (111) HfO2 films with Ce, Y or Zr: 2.1 times as large on 5 values (mark 20%); the changes are 46% off; 2 of 2 go the right way. This missed our marks. A remanent value counts only the part of a film that is polar and switches.", "The steepest slope of a uniform reversal's energy against its polarisation, on the route where it's least, against the coercive fields along c of (111) HfO2 films with Ce, Y or Zr: 7.7 times as large on 5 values (mark 50%). This missed our marks. Films switch by nuclei and moving walls.", "Barriers have no measured values. Other dopants weren't checked, nor the effects of vacancies or strain.", "VASP's r²SCAN+rVV10 differs by 4% on 22 barriers (of 74 meV per formula unit on average).", "In undoped crystals, on 24 barriers (of 106 meV per formula unit on average), the differences from the RPA are 5% for r²SCAN+rVV10, 7% for r²SCAN, 5% for PBEsol, 9% for LDA and 12% for HSE06.", "The free path is searched twice, the second time harder, and the lower sound one is kept. ", "Our DFT code warns that the Berry phases' mesh is coarse, but 2×2×4 k-points changed 15 polarisations by 0.3% at most.", "Another quasi-random arrangement of the dopants changed 48 uniform barriers by 11% on average, and 37 meV per formula unit at most."], "doubts": ["Some of these results are doubtful; see the notes after them."], "starting_state": {"r²SCAN+rVV10": {"a_b_c_A": [5.19, 4.988, 5.015], "angles_deg": [87.8, 88.0, 88.0], "volume_per_cation_site_A3": 32.39, "by_element": {"Ti": {"coordination": 6.2, "bond_A": 2.012, "bader_charge_e": 2.35}, "Zr": {"coordination": 6.7, "bond_A": 2.122, "bader_charge_e": 2.68}, "O": {"coordination": 3.4, "bond_A": 2.112, "bader_charge_e": -1.33}}, "mean_anion_shifts_from_fluorite_A": {"tetragonal_along_a": 0.355, "polar_along_c": 0.314, "antipolar_along_c": 0.305}, "mean_stress_in_the_plane_GPa": -12.9}, "gap_eV": {"r²SCAN+rVV10": 3.51, "HSE06": 4.77}}, "uniform_reversal": {"by the tetragonal structure": {"motion": "The threefold oxygens go back through their fluorite sites, and the same layers end polar.", "barrier_meV_per_formula_unit": {"r²SCAN+rVV10": 23.7, "r²SCAN": 18.3, "PBEsol": 21.6, "LDA": 24.7, "HSE06": 13.6}, "HSE06_along_the_band": {"about": "The r²SCAN+rVV10 top is image 3, where the start is 0. HSE06 was run on each inner image whose r²SCAN+rVV10 energy over the start is positive and exceeds 80% of HSE06's at that top, and its highest counts as its top. Its own path wasn't relaxed.", "energy_by_image_meV_per_formula_unit": {"2": 8.3, "3": 13.6, "4": 4.9}}, "polarisation_uC_per_cm2": {"r²SCAN+rVV10": 59.4, "r²SCAN": 56.3, "PBEsol": 59.6, "LDA": 62.9}, "steepest_slope_as_a_field_there_and_back_MV_per_cm": {"r²SCAN+rVV10": [6.9, 10.3], "r²SCAN": [6.0, 10.4], "PBEsol": [6.9, 10.6], "LDA": [8.0, 11.1]}, "reversed_state's_energy_meV_per_formula_unit": {"r²SCAN+rVV10": -4.1, "r²SCAN": -5.8, "PBEsol": -4.2, "LDA": -3.1}, "r²SCAN+rVV10": {"band": "It began as a straight one by the undistorted tetragonal structure, since a band by way of the relaxed tetragonal minimum was higher.", "note": "A structure on the way lies below both polar states, so they're only metastable against it.", "polarisation_normal_to_the_film_uC_per_cm2": 35.8, "anions'_mean_travel_against_the_cations_A": 0.605, "effective_charge_of_an_anion_over_that_travel_e": -1.98, "images": {"charge_switched_uC_per_cm2": [0.0, 8.0, 16.6, 26.2, 38.8, 52.2, 61.1, 66.4, 77.9, 90.3, 101.6, 110.7, 118.7], "energy_meV_per_formula_unit": [0.0, 5.9, 17.6, 23.9, 13.3, -12.4, -25.7, -24.9, -10.6, 2.7, 5.2, -0.2, -4.1], "largest_force_left_eV_per_A": 0.04}}, "top": {"r²SCAN+rVV10": {"a_b_c_A": [5.228, 5.02, 5.054], "angles_deg": [87.0, 87.1, 87.2], "volume_per_cation_site_A3": 33.04, "by_element": {"Ti": {"coordination": 5.4, "bond_A": 1.965, "bader_charge_e": 2.35}, "Zr": {"coordination": 6.4, "bond_A": 2.115, "bader_charge_e": 2.69}, "O": {"coordination": 3.2, "bond_A": 2.105, "bader_charge_e": -1.33}}, "mean_anion_shifts_from_fluorite_A": {"tetragonal_along_a": 0.333, "polar_along_c": 0.179, "antipolar_along_c": 0.156}, "mean_stress_in_the_plane_GPa": -10.3}, "gap_eV": {"r²SCAN+rVV10": 3.36, "HSE06": 4.62}}}, "with the layers changing roles": {"motion": "The spacer layers turn polar as the polar ones turn into spacers. Halfway is the Pbcn structure, or the tetragonal one where the antipolar shift vanishes.", "barrier_meV_per_formula_unit": {"r²SCAN+rVV10": 23.0, "r²SCAN": 17.6, "PBEsol": 21.0, "LDA": 23.8, "HSE06": 12.7}, "HSE06_along_the_band": {"about": "The r²SCAN+rVV10 top is image 2, where the start is 0. HSE06 was run on each inner image whose r²SCAN+rVV10 energy over the start is positive and exceeds 80% of HSE06's at that top, and its highest counts as its top. Its own path wasn't relaxed.", "energy_by_image_meV_per_formula_unit": {"1": 3.7, "2": 12.7, "3": 3.9, "9": 4.0, "10": 12.6, "11": 3.6}}, "polarisation_uC_per_cm2": {"r²SCAN+rVV10": 61.7, "r²SCAN": 59.1, "PBEsol": 62.1, "LDA": 64.4}, "steepest_slope_as_a_field_there_and_back_MV_per_cm": {"r²SCAN+rVV10": [10.1, 10.0], "r²SCAN": [9.7, 9.8], "PBEsol": [10.0, 10.0], "LDA": [10.7, 10.7]}, "reversed_state's_energy_meV_per_formula_unit": {"r²SCAN+rVV10": 0.0, "r²SCAN": 0.0, "PBEsol": 0.0, "LDA": 0.0}, "antipolar_shift_near_halfway_A": {"r²SCAN+rVV10": 0.0, "r²SCAN": -0.01, "PBEsol": 0.0, "LDA": -0.01}, "r²SCAN+rVV10": {"note": "A structure on the way lies below both polar states, so they're only metastable against it.", "polarisation_normal_to_the_film_uC_per_cm2": 37.2, "anions'_mean_travel_against_the_cations_A": 0.629, "effective_charge_of_an_anion_over_that_travel_e": -1.98, "images": {"charge_switched_uC_per_cm2": [0.0, 12.4, 26.6, 39.2, 51.1, 59.0, 61.6, 64.5, 72.3, 84.3, 96.8, 111.0, 123.4], "energy_meV_per_formula_unit": [0.0, 11.7, 23.2, 12.8, -9.9, -22.7, -24.0, -22.6, -9.8, 13.0, 23.2, 11.6, 0.0], "largest_force_left_eV_per_A": 0.04}}, "top": {"r²SCAN+rVV10": {"a_b_c_A": [5.231, 5.02, 5.055], "angles_deg": [87.0, 87.1, 87.2], "volume_per_cation_site_A3": 33.06, "by_element": {"Ti": {"coordination": 5.3, "bond_A": 1.962, "bader_charge_e": 2.35}, "Zr": {"coordination": 6.4, "bond_A": 2.115, "bader_charge_e": 2.69}, "O": {"coordination": 3.2, "bond_A": 2.105, "bader_charge_e": -1.33}}, "mean_anion_shifts_from_fluorite_A": {"tetragonal_along_a": 0.336, "polar_along_c": 0.177, "antipolar_along_c": 0.158}, "mean_stress_in_the_plane_GPa": -10.2}, "gap_eV": {"r²SCAN+rVV10": 3.36, "HSE06": 4.62}}}, "across the cation planes": {"motion": "The threefold oxygens go on through a plane of cations, by the Pbcm structure. That moves charge the opposite way to the other two routes.", "barrier_meV_per_formula_unit": {"r²SCAN+rVV10": 85.7, "r²SCAN": 99.6, "PBEsol": 91.5, "LDA": 85.1, "HSE06": 116.9}, "polarisation_uC_per_cm2": {"r²SCAN+rVV10": 64.5, "r²SCAN": 67.1, "PBEsol": 64.7, "LDA": 63.5}, "steepest_slope_as_a_field_there_and_back_MV_per_cm": {"r²SCAN+rVV10": [11.0, 10.4], "r²SCAN": [12.2, 11.5], "PBEsol": [12.1, 11.3], "LDA": [12.9, 11.1]}, "reversed_state's_energy_meV_per_formula_unit": {"r²SCAN+rVV10": -5.8, "r²SCAN": -7.6, "PBEsol": -5.7, "LDA": -4.9}, "r²SCAN+rVV10": {"polarisation_normal_to_the_film_uC_per_cm2": 38.9, "anions'_mean_travel_against_the_cations_A": 0.647, "effective_charge_of_an_anion_over_that_travel_e": -2.01, "images": {"charge_switched_uC_per_cm2": [0.0, 8.4, 19.2, 32.0, 46.1, 60.9, 80.9, 97.8, 110.7, 120.9, 129.0], "energy_meV_per_formula_unit": [0.0, 5.7, 25.3, 53.4, 76.8, 86.1, 71.3, 41.3, 14.4, -1.6, -5.8], "largest_force_left_eV_per_A": 0.03}}, "top": {"r²SCAN+rVV10": {"a_b_c_A": [5.2, 4.963, 4.95], "angles_deg": [88.8, 88.5, 88.1], "volume_per_cation_site_A3": 31.9, "by_element": {"Ti": {"coordination": 5.5, "bond_A": 1.964, "bader_charge_e": 2.34}, "Zr": {"coordination": 6.2, "bond_A": 2.115, "bader_charge_e": 2.67}, "O": {"coordination": 3.1, "bond_A": 2.091, "bader_charge_e": -1.32}}, "mean_anion_shifts_from_fluorite_A": {"tetragonal_along_a": 0.376, "polar_along_c": 0.612, "antipolar_along_c": 0.612}, "mean_stress_in_the_plane_GPa": -9.5}, "gap_eV": {"r²SCAN+rVV10": 3.6, "HSE06": 4.86}}}}, "easiest_uniform_route": {"r²SCAN+rVV10": "with the layers changing roles or by the tetragonal structure (within 2 meV)", "r²SCAN": "with the layers changing roles or by the tetragonal structure (within 2 meV)", "PBEsol": "with the layers changing roles or by the tetragonal structure (within 2 meV)", "LDA": "with the layers changing roles or by the tetragonal structure (within 2 meV)", "HSE06": "with the layers changing roles or by the tetragonal structure (within 2 meV)"}, "lowest_free_path_found": {"search": "PET-MAD relaxed 14 paths, towards 3 reversed states. The one that was kept, by its r²SCAN+rVV10 top, began as the route across the cation planes, taken by single rows of oxygen. It has 4 high summits in PET-MAD, of which r²SCAN+rVV10 refined 1.", "barrier_meV_per_formula_unit": {"r²SCAN+rVV10": 12.4, "r²SCAN": 14.6, "PBEsol": 12.6, "LDA": 12.5}, "PET-MAD": {"deepest_well_on_the_way_under_both_polar_states_meV_per_formula_unit": 20}, "r²SCAN+rVV10": {"barrier_eV_per_cell": 0.4, "barrier_over_the_lowest_uniform_one": 0.54, "rows_of_oxygen_at_the_top": {"under a fifth of the way": 7, "on their way": 1, "over four fifths of the way": 0}}, "top": {"r²SCAN+rVV10": {"a_b_c_A": [5.181, 4.993, 5.024], "angles_deg": [87.6, 88.0, 88.0], "volume_per_cation_site_A3": 32.42, "by_element": {"Ti": {"coordination": 6.2, "bond_A": 2.014, "bader_charge_e": 2.35}, "Zr": {"coordination": 6.7, "bond_A": 2.122, "bader_charge_e": 2.68}, "O": {"coordination": 3.3, "bond_A": 2.11, "bader_charge_e": -1.33}}, "mean_anion_shifts_from_fluorite_A": {"tetragonal_along_a": 0.355, "polar_along_c": 0.369, "antipolar_along_c": 0.366}, "mean_stress_in_the_plane_GPa": -11.2}, "gap_eV": {"r²SCAN+rVV10": 3.53, "HSE06": 4.81}}}, "changes": {"from": "ZrO2 with Ti on 6.25% of the cation sites, as a (111) film at 0% biaxial strain", "the barrier to uniform reversal by the tetragonal structure, in meV per formula unit": {"r²SCAN+rVV10": -13.3, "r²SCAN": -17.4, "PBEsol": -15.8, "LDA": -12.8, "HSE06": -20.8, "methods_agree_on_the_sign": "yes"}, "the barrier to uniform reversal with the layers changing roles, in meV per formula unit": {"r²SCAN+rVV10": -14.6, "r²SCAN": -16.3, "LDA": -14.5, "HSE06": -21.9, "methods_agree_on_the_sign": "yes", "note": "The other case's record lists a doubt on this."}, "the barrier to uniform reversal across the cation planes, in meV per formula unit": {"r²SCAN+rVV10": -35.3, "r²SCAN": -35.3, "PBEsol": -33.1, "LDA": -36.9, "HSE06": -36.5, "methods_agree_on_the_sign": "yes"}, "the barrier on the lowest free path found, in meV per formula unit": {"r²SCAN+rVV10": -17.8, "r²SCAN": -12.6, "PBEsol": -19.0, "LDA": -19.8, "methods_agree_on_the_sign": "yes", "note": "The two paths lead to different reversed states, by different routes, which the methods can rank differently."}, "the polarisation that reverses by the tetragonal structure, in μC/cm²": {"r²SCAN+rVV10": 6.6, "r²SCAN": 7.0, "PBEsol": 5.7, "LDA": 6.0, "methods_agree_on_the_sign": "yes"}, "the polarisation that reverses across the cation planes, in μC/cm²": {"r²SCAN+rVV10": -3.8, "r²SCAN": -4.0, "PBEsol": -3.1, "LDA": -3.1, "methods_agree_on_the_sign": "yes"}}, "r²SCAN+rVV10_structure_at_the_top_with_the_layers_changing_roles": {"cell_A": [[10.456, 0.255, 0.272], [0.243, 10.033, 0.272], [0.243, 0.255, 10.103]], "fractional_positions": {"Ti": "0.0110 0.9935 0.0028; 0.2453 0.5183 0.2652", "Zr": "0.0088 0.9995 0.5083; 0.9903 0.2334 0.2503; 0.9847 0.2410 0.7561; 0.0093 0.4971 0.0080; 0.0114 0.4996 0.5058; 0.9895 0.7396 0.2530; 0.9863 0.7436 0.7553; 0.2458 0.0118 0.2625; 0.2388 0.0118 0.7656; 0.2598 0.2615 0.0292; 0.2628 0.2474 0.5103; 0.2400 0.5113 0.7596; 0.2586 0.7482 0.0163; 0.2628 0.7452 0.5099; 0.5019 0.0027 0.0077; 0.5094 0.0024 0.5075; 0.4936 0.2459 0.2573; 0.4819 0.2446 0.7562; 0.5066 0.5046 0.0078; 0.5096 0.4983 0.5095; 0.4898 0.7427 0.2550; 0.4842 0.7446 0.7539; 0.7433 0.0073 0.2580; 0.7373 0.0126 0.7599; 0.7626 0.2469 0.0117; 0.7666 0.2449 0.5101; 0.7427 0.5090 0.2587; 0.7405 0.5108 0.7605; 0.7609 0.7500 0.0131; 0.7648 0.7449 0.5105", "O": "0.1438 0.1307 0.1355; 0.1113 0.1409 0.3883; 0.1395 0.1421 0.6383; 0.0899 0.1258 0.8901; 0.0902 0.3826 0.1614; 0.1827 0.4073 0.4121; 0.0816 0.3994 0.6715; 0.1678 0.3941 0.9133; 0.1466 0.6236 0.1399; 0.1125 0.6398 0.3829; 0.1376 0.6404 0.6340; 0.1046 0.6398 0.8882; 0.0797 0.8902 0.1549; 0.1700 0.8975 0.4159; 0.0795 0.9005 0.6727; 0.1656 0.8975 0.9205; 0.3940 0.1255 0.1379; 0.3599 0.1127 0.3857; 0.3895 0.1152 0.6371; 0.3448 0.1234 0.8902; 0.3332 0.3741 0.1755; 0.4320 0.3458 0.4236; 0.3310 0.3615 0.6598; 0.4187 0.3598 0.9178; 0.3915 0.6194 0.1384; 0.3554 0.6076 0.3817; 0.3905 0.6161 0.6345; 0.3530 0.6171 0.8868; 0.3336 0.8619 0.1635; 0.4233 0.8509 0.4192; 0.3261 0.8568 0.6662; 0.4162 0.8589 0.9146; 0.6424 0.1382 0.1351; 0.6117 0.1382 0.3850; 0.6374 0.1424 0.6337; 0.5986 0.1388 0.8857; 0.5868 0.3992 0.1681; 0.6749 0.3976 0.4178; 0.5805 0.4012 0.6738; 0.6690 0.3983 0.9178; 0.6400 0.6385 0.1342; 0.6083 0.6375 0.3854; 0.6392 0.6407 0.6349; 0.6038 0.6412 0.8859; 0.5808 0.9000 0.1685; 0.6709 0.8968 0.4180; 0.5791 0.9012 0.6711; 0.6673 0.8986 0.9178; 0.8989 0.0998 0.1305; 0.8600 0.1094 0.3853; 0.8906 0.1133 0.6373; 0.8476 0.1175 0.8843; 0.8344 0.3494 0.1681; 0.9319 0.3485 0.4169; 0.8302 0.3569 0.6634; 0.9196 0.3574 0.9147; 0.8944 0.6087 0.1377; 0.8594 0.6093 0.3872; 0.8927 0.6139 0.6371; 0.8548 0.6191 0.8869; 0.8246 0.8439 0.1742; 0.9262 0.8509 0.4158; 0.8297 0.8571 0.6648; 0.9238 0.8639 0.9218"}}, "notes_on_the_results": {"doubts": ["In r²SCAN+rVV10 the band with the layers changing roles passes through a structure 24 meV per formula unit below both polar states. The barrier that is given counts from the start, and the climb out of that structure is larger.", "In PET-MAD the free path passes through a structure 20 meV per formula unit below both polar states. The barrier that is given counts from the start, and the climb out of that structure is larger."]}, "run_times": ["tighter r²SCAN+rVV10 relaxations of the phases in our DFT code, 5 runs (96 atoms): 61 to 169 s each on 8 vCPUs (AMD EPYC, Intel Xeon).", "one route's r²SCAN+rVV10 relaxations and elastic bands in our DFT code, with starts and steps from PET-MAD, 4 runs (96 atoms): 764 to 1,256 s each on 8 vCPUs (AMD EPYC, Intel Xeon).", "a search for paths with PET-MAD, and its r²SCAN+rVV10 saddles in our DFT code, 2 runs (96 atoms): 1,774 to 2,101 s each on 16 vCPUs (AMD EPYC, Intel Xeon).", "r²SCAN+rVV10 single points in our DFT code, with a search for lower electronic states and Bader charges (96 atoms): 4,899 s on 8 vCPUs (Intel Xeon).", "the phases, bands and saddle relaxed again in r²SCAN, in our DFT code, with steps from PET-MAD (96 atoms): 5,017 s on 8 vCPUs (Intel Xeon).", "tighter r²SCAN relaxations of the phases in our DFT code (96 atoms): 309 s on 8 vCPUs (Intel Xeon).", "r²SCAN single points in our DFT code, with a search for lower electronic states (96 atoms): 1,083 s on 8 vCPUs (Intel Xeon).", "the phases, bands and saddle relaxed again in PBEsol, in our DFT code, with steps from PET-MAD (96 atoms): 2,560 s on 8 vCPUs (Intel Xeon).", "tighter PBEsol relaxations of the phases in our DFT code (96 atoms): 198 s on 8 vCPUs (AMD EPYC).", "PBEsol single points in our DFT code, with a search for lower electronic states (96 atoms): 249 s on 8 vCPUs (Intel Xeon).", "the phases, bands and saddle relaxed again in LDA, in our DFT code, with steps from PET-MAD (96 atoms): 4,237 s on 8 vCPUs (Intel Xeon).", "tighter LDA relaxations of the phases in our DFT code (96 atoms): 329 s on 8 vCPUs (Intel Xeon).", "LDA single points in our DFT code, with a search for lower electronic states (96 atoms): 132 s on 8 vCPUs (AMD EPYC).", "HSE06 single points in our DFT code, with a search for lower electronic states (96 atoms): 2,930 s on 16 vCPUs (Intel Xeon).", "r²SCAN+rVV10 single points in our DFT code, with a search for lower electronic states and Berry phases (96 atoms): 5,060 s on 8 vCPUs (Intel Xeon).", "r²SCAN single points in our DFT code, with a search for lower electronic states and Berry phases (96 atoms): 2,237 s on 8 vCPUs (Intel Xeon).", "PBEsol single points in our DFT code, with a search for lower electronic states and Berry phases (96 atoms): 463 s on 8 vCPUs (Intel Xeon).", "LDA single points in our DFT code, with a search for lower electronic states and Berry phases (96 atoms): 260 s on 8 vCPUs (AMD EPYC).", "HSE06 single points in our DFT code, with a search for lower electronic states, 2 runs (96 atoms): 28 to 47 s each on one H100."]}